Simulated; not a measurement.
{"formula": "TeSe2", "space_group": "P2_1", "property": "spin–orbit splittings at the band edges", "method": {"name": "r²SCAN with spin–orbit coupling", "program": "dft", "known_error": "In our tests on 11 semiconductors with no atom heavier than tellurium, r²SCAN's split-off energies were typically 5% under the measured ones (in Carrier and Wei, arXiv:cond-mat/0403409), while its gaps are usually too narrow, and its spin splittings have had only one test against measurement (Sakano et al., arXiv:1205.3005)."}, "notes": ["The bands, and so the gap, were made self-consistent with spin–orbit coupling, with no atom moved.", "Coordinates of k are in the reciprocal axes of the conventional cell.", "The remaining notes are on the crystal's structure and ground state.", "Without spin–orbit coupling, a narrow gap in r²SCAN+rVV10 of a compound of Sb, Te, Hg or Tl can be too wide as well as too narrow."], "values": {"r²SCAN_gap_without_the_coupling_eV": 0.95, "r²SCAN_gap_with_the_coupling_eV": 0.87, "valence_top_at": "near k = (0.4, 0.33, 0.35)", "conduction_bottom_at": "near k = (0.29, 0, −0.48)", "valence_spin_splitting_meV": 85, "conduction_spin_splitting_meV": 83}, "structure": {"cell": {"a": 5.245, "b": 4.15, "c": 8.799, "beta": 102.66}, "sites": [["Te", "2a", 0.0989, 0, 0.2296], ["Se", "2a", 0.2839, 0.8975, 0.8781], ["Se", "2a", 0.489, 0.391, 0.331]], "relaxed_in": "r²SCAN+rVV10", "starting_structure": "a calculated one from the Alexandria database"}, "ground_state": {"method": "r²SCAN+rVV10", "program": "dft", "energy_above_hull_meV_per_atom": 28, "magnetic_order": "none"}, "notes_on_the_results": {"notes": ["Without the coupling, neither edge is a threefold level that lies clear of the other bands, so no split-off energy is given.", "Spins at the valence edge: the band's two branches lie 85 meV apart, with their spins roughly along [3 0 −1]. The edge is a valley away from the k-points at which time reversal makes them meet, so it has no linear coefficient. Of such points the band comes nearest to the edge at the zone-boundary point k = (0.5, 0.5, −0.5), 80 meV lower, near which its branches part by 2αk, with α of 0.35 eV Å along [0 1 0] and next to nothing across it.", "Spins at the conduction edge: the band's two branches lie 83 meV apart, with their spins roughly along [1 0 −3]. The edge is a valley away from the k-points at which time reversal makes them meet, so it has no linear coefficient. Of such points the band comes nearest to the edge at the zone-boundary point k = (0.5, 0, 0), 60 meV higher, near which its branches part by 2αk, with α of 0.48 eV Å along [2 0 1], 0.13 along [0 1 0], and 0.09 at right angles to both.", "The remaining notes are on the crystal's structure and ground state.", "The crystal lies 28 meV per atom above another structure of this formula, one from the Materials Project in space group C2."]}, "run_times": {"this_property": ["r²SCAN single point, 2 runs (6 atoms): 9 s (48 k-points) and 20 s (210 k-points) on 4 vCPUs (AMD EPYC).", "r²SCAN single point with band energies, 4 runs (6 atoms, 48 k-points): from 12 s (bands at 44 k-points) to 26 s (bands at 122 k-points) on 4 vCPUs (AMD EPYC), summing to 75 s.", "r²SCAN+SOC single point with band energies (6 atoms, 48 k-points, with a search for the band edges over many further k-points): 28 s on 16 vCPUs (AMD EPYC).", "Together these used 14 vCPU-minutes."]}}